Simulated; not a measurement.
{"formula": "CaTiN2", "space_group": "Pmmn", "property": "lattice thermal conductivity", "of": {"temperature_K": 300}, "method": {"name": "the phonons' Boltzmann equation with three-phonon, four-phonon and isotope scattering, and wave-like tunnelling between branches, on forces from r²SCAN", "program": "The DFT code, phono3py 4.13 and FourPhonon 1.3, with our own scripts for the force constants", "known_error": "In our test of r²SCAN near 300 K on 44 crystals that are bonded in three dimensions, it lay typically 13% above single crystals' measured values and 50% above polycrystals', and one in ten was off by a factor of 2."}, "notes": ["The conductivity is a mean over directions, for the perfect lattice as it is at 0 K, whether or not that survives to this temperature.", "The force constants were fitted to the forces in 140 randomly displaced supercells, with Born charges found by perturbation theory with r²SCAN.", "The strongest bonds set the cubic forces' share, which says little of a loosely held atom.", "The carriers' medians are weighted by the heat that each mode carries, and that of the free path needn't be the product of the other two. These medians follow whichever modes still carry the heat, so more scattering can raise them.", "Branches are counted from the lowest at each wavevector.", "The phonons' mesh has 1,365 wavevectors, and a listed mode's share of the heat is that of all its equivalent wavevectors together. The modes nearest Γ also stand for the longer waves that the mesh misses, so their shares, and those of the lowest frequencies, depend on the mesh.", "Tunnelling between branches is in the conductivity, and is left out of the shares of the heat and of the medians.", "The grains' walls are taken to scatter every phonon. The values by axis within one grain have the bulk crystal's tunnelling.", "An element's sites are numbered in the order in which the structure lists them.", "Wavevectors q are in the reciprocal axes of the conventional cell."], "values": {"conductivity_W_per_m_K": 7.7, "conductivity_by_axis_W_per_m_K": {"a": 7.1, "b": 8.8, "c": 7.0}, "isotopically_pure_conductivity_W_per_m_K": 7.7, "conductivity_in_100_nm_grains_W_per_m_K": 6.1, "conductivity_by_axis_within_one_100_nm_grain_W_per_m_K": {"a": 5.8, "b": 7.3, "c": 5.2}, "frequency_below_which_heat_is_carried_in_100_nm_grains_cm-1": {"50%": 170, "90%": 526}, "percent_of_heat_by_the_lowest_three_branches_in_100_nm_grains": 46, "lattice_thermal_diffusivity_mm2_per_s": 3.3, "isochoric_heat_capacity_MJ_per_m3_K": 2.35, "heat_carriers": {"median_free_path_nm": 8.7, "median_speed_km_per_s": 3.8, "median_lifetime_ps": 2.8, "percent_of_heat_capacity_that_carries_half_the_heat": 3.5}, "frequency_below_which_heat_is_carried_cm-1": {"50%": 114, "90%": 489}, "percent_of_heat_by_frequency_cm-1": {"0 to 100": 45, "100 to 200": 18, "200 to 300": 14, "300 to 400": 7, "400 to 500": 7, "500 to 600": 5, "over 600": 5}, "percent_of_heat_by_branch": {"1": 24, "2": 16, "3": 16, "4": 2, "5": 2, "6": 1, "7 to 24": 40}, "modes_that_carry_the_most_heat": [{"branch": 3, "at": "q = (0, 0, 1/7)", "equivalent_wavevectors": 2, "frequency_cm-1": 52, "speed_km_per_s": 8.0, "lifetime_ps": 24, "percent_of_heat": 2.3}, {"branch": 3, "at": "q = (1/15, 0, 1/7)", "equivalent_wavevectors": 4, "frequency_cm-1": 63, "speed_km_per_s": 7.1, "lifetime_ps": 14, "percent_of_heat": 1.7}, {"branch": 1, "at": "q = (0, 1/13, 0)", "equivalent_wavevectors": 2, "frequency_cm-1": 32, "speed_km_per_s": 4.8, "lifetime_ps": 48, "percent_of_heat": 1.7}, {"branch": 3, "at": "q = (1/15, 0, 0)", "equivalent_wavevectors": 2, "frequency_cm-1": 38, "speed_km_per_s": 6.1, "lifetime_ps": 32, "percent_of_heat": 1.6}, {"branch": 2, "at": "q = (1/15, 1/13, 0)", "equivalent_wavevectors": 4, "frequency_cm-1": 38, "speed_km_per_s": 4.4, "lifetime_ps": 32, "percent_of_heat": 1.6}, {"branch": 1, "at": "q = (1/15, 0, 0)", "equivalent_wavevectors": 2, "frequency_cm-1": 22, "speed_km_per_s": 3.6, "lifetime_ps": 85, "percent_of_heat": 1.5}, {"branch": 2, "at": "q = (0, 0, 1/7)", "equivalent_wavevectors": 2, "frequency_cm-1": 30, "speed_km_per_s": 4.7, "lifetime_ps": 46, "percent_of_heat": 1.5}, {"branch": 1, "at": "q = (0, 0, 1/7)", "equivalent_wavevectors": 2, "frequency_cm-1": 23, "speed_km_per_s": 3.7, "lifetime_ps": 70, "percent_of_heat": 1.4}], "heat_capacity_weighted_anharmonic_linewidth_percent_of_frequency": 2.7, "cubic_forces_at_classical_thermal_displacements_percent_of_harmonic": 13, "four_phonon_percent_of_heat_carrying_phonons_scattering": 12, "tunnelling_percent_of_conductivity": 5}, "structure": {"origin_choice": 2, "cell": {"a": 3.633, "b": 3.905, "c": 7.53}, "sites": [["Ca", "2a", 0.25, 0.25, 0.1503], ["Ti", "2a", 0.25, 0.25, 0.5926], ["N", "2a", 0.25, 0.25, 0.8362], ["N", "2b", 0.25, 0.75, 0.5248]], "relaxed_in": "r²SCAN", "starting_structure": "a measured one from the Crystallography Open Database"}, "ground_state": {"method": "r²SCAN", "program": "dft", "energy_above_hull_meV_per_atom": 0, "magnetic_order": "none"}, "notes_on_the_results": {"notes": ["The conductivity would be 16% higher without four-phonon scattering, and 1% lower in the relaxation-time approximation.", "Our own correction for the longest sound waves, which phono3py's mesh samples poorly, gives 9% of the conductivity.", "Tunnelling isn't calculated again for the mean values without four-phonon scattering, with one isotope of each element and in grains, but is held at 0.37 W/(m K).", "By the fitted force constants, the lowest optical mode at Γ is 120 cm⁻¹, moving the atoms mostly along a, with 63% of its kinetic energy on Ca, 21% on Ti and 15% on N (14% on N2); and the lowest mode of the waves that double the cell, at q = (0, 0, 1/2), is 75 cm⁻¹, moving the atoms mostly along a, with 63% of its kinetic energy on Ti and 32% on N (25% on N2).", "A separate calculation of its harmonic spectrum, by frozen waves, found no imaginary mode at its own wavevectors.", "The remaining notes are on the crystal's structure and ground state.", "At its size, the gap in r²SCAN is typically 20 to 40% too narrow, by our tests, and can be under half the real one."]}, "run_times": {"this_property": ["Drawing of randomly displaced supercells: 2 s on 4 vCPUs (AMD EPYC).", "r²SCAN single point, 120 runs: from 10 s (24 atoms, 12 k-points) to 26 s (40 atoms, 12 k-points) on 4 vCPUs (AMD EPYC), summing to 35 min.", "r²SCAN single point, 24 runs: from 10 s (24 atoms, 45 k-points) to 19 s (40 atoms, 3×3×3 k-mesh) on 16 vCPUs (AMD EPYC), summing to 5.0 min.", "r²SCAN DFPT permittivity and Born charges with their ground state (8 atoms, 216 k-points, 1,000-point k-mesh for the density and further k-points of its own for the field's response): 34 s on 16 vCPUs (AMD EPYC).", "phono3py and FourPhonon, phonon Boltzmann transport with three-phonon scattering and randomly sampled four-phonon processes, after a fit of force constants to given forces (8 atoms, 1,365 three-phonon q-points): 3.6 min on 16 vCPUs (AMD EPYC).", "Together these used 4.8 vCPU-hours."]}}